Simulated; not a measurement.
{"formula": "VNi2Ru", "space_group": "I-4m2", "property": "relaxed structure and formation energy", "method": {"name": "r²SCAN", "program": "dft", "known_error": "On magnetic metals in our tests, it missed measured formation enthalpies by 0.08 eV per atom and volumes by 2% on average. Its competing phases and elements may have used any of our builds. Put on one zero, their energies agreed within 0.13 meV per atom in nine of ten, but about one magnetic run in fifty ended in another state."}, "notes": ["A learned potential took the relaxation's first steps, and DFT finished it. No distortion of lower symmetry was looked for, except any that an order of spins or orbitals brings, so the crystal may be unstable against one.", "The hull is built from a list of measured and predicted phases of these elements, in the same method. Most of those were relaxed by a learned potential and then loosely by DFT, which in a few left the potential's cell as it was.", "In our tests the cohesive energies of 22 transition metals missed by 0.4 eV per atom on average, and a compound carries its elements' errors in proportion.", "The states at the Fermi level are averaged over about 0.1 eV.", "A label such as Ni1 counts that element's sites, in the structure's order.", "The formation energy is relative to bcc V, ferromagnetic fcc Ni and hcp Ru.", "Our list of phases has no other structure of this formula, so none was compared."], "caution": "Some of these results are doubtful; see the notes after them.", "structure": {"cell": {"a": 3.674, "c": 7.049}, "sites": [["V", "2a", 0, 0, 0], ["Ni", "2b", 0, 0, 0.5], ["Ni", "2c", 0, 0.5, 0.25], ["Ru", "2d", 0, 0.5, 0.75]], "relaxed_in": "r²SCAN", "before_relaxation": {"source": "a calculated one from the Alexandria database", "space_group": "I-4m2", "cell": {"a": 3.702, "c": 7.131}, "sites": [["V", "2a", 0, 0, 0], ["Ni", "2b", 0, 0, 0.5], ["Ni", "2c", 0, 0.5, 0.25], ["Ru", "2d", 0, 0.5, 0.75]]}}, "values": {"formation_energy_eV_per_atom": -0.137, "energy_above_hull_meV_per_atom": 77, "cohesive_energy_eV_per_atom": 5.21, "band_gap_eV": 0.0, "states_at_fermi_level_per_eV_per_atom": 0.99, "unenhanced_sommerfeld_coefficient_mJ_per_K2_per_mol_of_atoms": 2.34, "density_g_per_cm3": 9.4, "volume_Å3_per_atom": 11.89, "magnetic_order": "ferrimagnetic", "kind_of_order_is_decided_in_this_method": true, "net_moment_μB_per_formula_unit": 0.79, "dimensions_of_bonding": 3, "is_polar": false, "nearest_neighbours_Å": {"Ni–Ni": 2.55, "V–Ni": 2.55, "V–Ru": 2.55}, "neighbours": {"V": "8 Ni (4 at 2.55 and 4 at 2.60 Å) and 4 Ru at 2.55 Å [cuboctahedron]", "Ni1": "4 Ni at 2.55 Å, 4 Ru at 2.55 Å and 4 V at 2.60 Å [cuboctahedron]", "Ni2": "4 V at 2.55 Å, 4 Ni at 2.55 Å and 4 Ru at 2.60 Å [cuboctahedron]", "Ru": "4 V at 2.55 Å and 8 Ni (4 at 2.55 and 4 at 2.60 Å) [cuboctahedron]"}, "shortest_distances_of_other_pairs_Å": {"V–V": 3.67, "Ru–Ru": 3.67}, "lowest_mixture_of_other_formulas": [{"formula": "VNi3", "space_group": "I4/mmm", "share_of_atoms": 0.667, "formation_energy_eV_per_atom": -0.223, "structure_is_from": "the Materials Project"}, {"formula": "V3Ru5", "space_group": "Pbam", "share_of_atoms": 0.222, "formation_energy_eV_per_atom": -0.29, "structure_is_by_analogy": true}, {"formula": "Ru", "share_of_atoms": 0.111}], "energy_above_that_mixture_meV_per_atom": 77}, "notes_on_the_results": {"notes": ["DFT often gives a metal weak moments that the real one lacks, so this one's may not be real."]}, "run_times": {"relaxation_and_ground_state": ["The learned potential PET-OMat, first guess at the structure, which DFT may not use (4 atoms): 10 s on 4 vCPUs (AMD EPYC).", "r²SCAN single point (4 atoms, 200 k-points, spin-polarised): 29 s on 4 vCPUs (Intel Xeon).", "r²SCAN relaxation (4 atoms, 800 k-points, spin-polarised, 4 steps): 24 s on 4 vCPUs (Intel Xeon).", "r²SCAN relaxation (4 atoms, 4,500 k-points, spin-polarised, 5 steps): 25 s on 16 vCPUs (Intel Xeon).", "r²SCAN single point, 15 runs (light settings): from 8 s (4 atoms, 800 k-points) to 41 s (8 atoms, 400 k-points, spin-polarised) on 4 vCPUs (Intel Xeon), summing to 4.7 min.", "r²SCAN single point, 12 runs (8 atoms, spin-polarised, light settings): from 11 s (432 k-points) to 26 s (500 k-points) on 16 vCPUs (Intel Xeon), summing to 3.3 min.", "r²SCAN single point with band energies (4 atoms, 4,500 k-points, bands at 392 k-points, spin-polarised): 22 s on 16 vCPUs (Intel Xeon).", "Together these used 89 vCPU-minutes."]}}